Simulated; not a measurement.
{"formula": "K2BaOsO4", "space_group": "I-4m2", "property": "relaxed structure and formation energy", "method": {"name": "r²SCAN", "program": "dft", "known_error": "On oxides and halides in our tests, it missed measured formation enthalpies by 0.07 eV per atom and volumes by 1% on average. Its competing phases and elements may have used any of our builds. Put on one zero, their energies agreed within 0.13 meV per atom in nine of ten, but about one magnetic run in fifty ended in another state."}, "notes": ["A learned potential took the relaxation's first steps, and DFT finished it. No distortion of lower symmetry was looked for, except any that an order of spins or orbitals brings, so the crystal may be unstable against one.", "The values with spin–orbit coupling rest on a further run, with no atom moved and the spins started along c. All the others leave it out.", "The hull is built from a list of measured and predicted phases of these elements, in the same method. Most of those were relaxed by a learned potential and then loosely by DFT, which in a few left the potential's cell as it was.", "In our tests the cohesive energies of 22 transition metals missed by 0.4 eV per atom on average, and a compound carries its elements' errors in proportion.", "A label such as K1 counts that element's sites, in the structure's order.", "The formation energy is relative to bcc K, bcc Ba, hcp Os and O₂ molecules.", "Our list of phases has no other structure of this formula, so none was compared.", "The magnetic orders were compared without spin–orbit coupling, which is strong on Os, and can change which is lowest.", "r²SCAN can choose the wrong magnetic order, or give one to a crystal that really has none."], "caution": "Some of these results are doubtful; see the notes after them.", "values": {"formation_energy_eV_per_atom": -1.829, "energy_above_hull_meV_per_atom": 5, "cohesive_energy_eV_per_atom": 4.73, "band_gap_eV": 0.4, "gap_is_direct": false, "least_direct_gap_eV": 0.48, "density_g_per_cm3": 5.54, "volume_Å3_per_atom": 17.61, "magnetic_order": "ferromagnetic", "kind_of_order_is_decided_in_this_method": true, "net_moment_μB_per_formula_unit": 2.0, "formation_energy_with_spin_orbit_eV_per_atom": -1.826, "band_gap_with_spin_orbit_eV": 0.3, "dimensions_of_bonding": 3, "is_polar": false, "nearest_neighbours_Å": {"Os–O": 1.89, "K–O": 2.56, "Ba–O": 2.87}, "neighbours": {"K1": "8 O at 2.87 Å [distorted KO₈ cube]", "K2": "4 O at 2.56 Å [KO₄ square]", "Ba": "8 O at 2.87 Å [distorted BaO₈ cube]", "Os": "4 O at 1.89 Å [OsO₄ square]", "O": "1 Os at 1.89 Å, 3 K (1 at 2.56 and 2 at 2.87 Å) and 2 Ba at 2.87 Å"}, "shortest_distances_of_other_pairs_Å": {"K–Ba": 3.57, "K–Os": 3.57, "K–K": 3.61, "Ba–Os": 3.61}, "lowest_mixture_of_other_formulas": [{"formula": "K4OsO4", "space_group": "I4/m", "share_of_atoms": 0.562, "formation_energy_eV_per_atom": -1.473, "structure_is_by_analogy": true}, {"formula": "Ba5Os2O10", "space_group": "Cc", "share_of_atoms": 0.425, "formation_energy_eV_per_atom": -2.366, "structure_is_by_analogy": true}, {"formula": "Os", "share_of_atoms": 0.013}], "energy_above_that_mixture_meV_per_atom": 5}, "structure": {"cell": {"a": 6.285, "c": 7.133}, "sites": [["K", "2a", 0, 0, 0], ["K", "2c", 0, 0.5, 0.25], ["Ba", "2b", 0, 0, 0.5], ["Os", "2d", 0, 0.5, 0.75], ["O", "8h", 0.2879, 0.7879, 0.25]], "relaxed_in": "r²SCAN", "before_relaxation": {"source": "a calculated one from the Alexandria database", "space_group": "I-4m2", "cell": {"a": 6.359, "c": 7.293}, "sites": [["K", "2a", 0, 0, 0], ["K", "2c", 0, 0.5, 0.25], ["Ba", "2b", 0, 0, 0.5], ["Os", "2d", 0, 0.5, 0.75], ["O", "8h", 0.288, 0.788, 0.25]]}}, "notes_on_the_results": {"notes": ["Through its 8 O, Ba shares edges with 4 Os, and corners with 8 Ba. Through its 4 O, Os shares edges with 4 Ba. That count leaves out K.", "The band gap is indirect, from a point near k = (0.27, 0.27, 0.01) to the zone-boundary point k = (0, 0, 1). Both edges of the gap belong to the majority spin. The least direct gap within one spin lies at the zone-boundary point k = (0, 0, 1). Here k is in the reciprocal axes of the conventional cell.", "Without a U, the gap in r²SCAN of a compound with moments on an open d shell can be several times too narrow."]}, "run_times": {"relaxation_and_ground_state": ["The learned potential PET-MAD, first guess at the structure, which DFT may not use (8 atoms): 10 s on 4 vCPUs (Intel Xeon).", "r²SCAN single point, 12 runs: from 5 s (8 atoms, 5×5×5 k-mesh, light settings) to 34 s (8 atoms, 360 k-points, spin-polarised) on 4 vCPUs (Intel Xeon), summing to 3.5 min.", "r²SCAN single point, 5 runs (spin-polarised): from 5 s (16 atoms, 64 k-points, light settings) to 78 s (32 atoms, 108 k-points) on 16 vCPUs, summing to 2.0 min.", "r²SCAN relaxation (8 atoms, 5×5×5 k-mesh, spin-polarised, 5 steps): 15 s on 4 vCPUs (Intel Xeon).", "r²SCAN single point with band energies (8 atoms, 432 k-points, bands at 95 k-points, spin-polarised): 8 s on 16 vCPUs (AMD EPYC).", "r²SCAN single point with band energies, 2 runs (8 atoms, spin-polarised): 17 s (5×5×5 k-mesh, bands at 15 k-points) and 28 s (432 k-points, bands at 14 k-points) on 4 vCPUs (Intel Xeon).", "r²SCAN+SOC single point with band energies (8 atoms, 5×5×5 k-mesh, bands at 15 k-points): 16 s on 4 vCPUs (AMD EPYC).", "Together these used 53 vCPU-minutes."]}}